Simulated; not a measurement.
{"formula": "Zr3MoRh2", "space_group": "P4/mmm", "property": "optical response and colour of a metal", "method": {"name": "r²SCAN", "program": "dft", "known_error": "In our tests on 21 metals, its reflectance near 633 nm missed the measured one by 4 percentage points in the median, but by 19 to 28 in copper, TiN and AuAl₂, and in an earlier test by 38 in VN."}, "notes": ["The spectrum is that of independent particles, without local fields or spin–orbit coupling. The free electrons' damping isn't calculated, but taken as 0.1 eV. The transitions between bands are smeared by 0.1 eV, and their lifetimes, which would smooth peaks and dips, are left out.", "A reflectance is a flat surface's at normal incidence, and the colour is that of its mirror reflection in daylight. They and ε are means over polarisations. The film is free-standing and has that mean ε, and the sunlight is AM1.5G. The sphere is far smaller than the wavelength, and a value for a range is a mean over photon energy. The dip is the lowest clear local minimum from 390 to 750 nm, and its place is only rough.", "The lowest plasmon is taken as the first energy at which ε₁ rises through zero with an ε₂ under 2, or under 5 if that zero is sharp. The strongest peak of energy loss can lie far higher. Over 8 eV ε₁ often grazes zero, so the plasmon can be many eV wide, and another zero could have counted. Its energy hasn't been tested against measurement."], "caution": "The crystal's structure or ground state is in some doubt; see the notes after the results.", "values": {"unscreened_plasma_energy_of_free_electrons_eV": 4.28, "least_unscreened_plasma_energy_over_polarisations_eV": 3.79, "polarisation_of_plasmon_and_onset": "across c", "lowest_plasmon_eV": 11.43, "interband_onset_eV": null, "reflectance_percent": {"450 nm": 53, "550 nm": 55, "633 nm": 56, "650 nm": 56}, "permittivity_at_633_nm": {"ε1": 1.2, "ε2": 25}, "dip_in_reflectance": {"wavelength_nm": 390, "reflectance_percent": 46}, "interband_ε2": {"0.5 eV": 73, "0.75 eV": 59, "1 eV": 47, "1.25 eV": 37, "1.5 eV": 28, "2 eV": 24, "3 eV": 15, "5 eV": 14}, "colour_CIELAB": {"L*": 79, "a*": 1, "b*": 3, "C*": 3}, "sunlight_absorbed_by_an_opaque_piece_percent": 40, "daylight_through_a_10_nm_film_percent": 20, "width_of_hyperbolic_range_eV": 0.0, "absorption_of_a_small_sphere_in_water_um2_per_um3": {"400 to 700 nm": 13, "700 to 1350 nm": 4.6}, "mean_interband_ε2_from_800_to_2500_nm": 48}, "structure": {"cell": {"a": 3.317, "c": 9.787}, "sites": [["Zr", "1a", 0, 0, 0], ["Zr", "2g", 0, 0, 0.3352], ["Mo", "1d", 0.5, 0.5, 0.5], ["Rh", "2h", 0.5, 0.5, 0.1577]], "relaxed_in": "r²SCAN", "starting_structure": "a calculated one from the Alexandria database"}, "ground_state": {"method": "r²SCAN", "program": "dft", "energy_above_hull_meV_per_atom": 20, "magnetic_order": "none"}, "notes_on_the_results": {"notes": ["The free electrons' plasma energy is 4.28 eV (4.5 across c and 3.8 along c). The plasmon is given for light polarised across c, where the crystal conducts best. That polarisation's ε₁ first rises through zero at 1.84 eV, but with an ε₂ of 25 that is too damped to count as a plasmon. The lowest zero that is sharp, or has little loss, is the plasmon at 11.43 eV.", "For light polarised across c, the ε₂ of the transitions between bands is already over 1 at 0.3 eV, the lowest energy that is looked at, so no onset is given. A clear window, in which it stays under 1 just above the plasmon, is looked for only where the plasmon lies under 5 eV.", "At 633 nm, by axis, ε is −0.85 + 25i across c and 5.2 + 24i along c. Depending on the polarisation, it reflects 58% across c and 53% along c, a contrast of 4 points by the unrounded values.", "The absorption of a small sphere of it in water has no strong, clear peak between 0.5 and 5 eV, but rises to 38 μm² per μm³ by 5 eV. The sphere's plasmon needs ε₁ near −3.5 and a small ε₂.", "From 1.86 eV to 2.38 eV, ε₁ is negative for one polarisation and positive for another, and that is the widest of several such stretches. But to count as hyperbolic it has to be larger in size than ε₂ in both, and no such range is 0.05 eV wide. Within that stretch it comes nearest at 2.20 eV, where ε is −2.2 + 21i across c and 3.8 + 24i along c.", "The remaining notes are on the crystal's structure and ground state.", "Another structure of this formula, one built by analogy with a form of Hf₃MoRh₂, in space group P-3m1, lies 7 meV per atom below the crystal."]}, "run_times": {"this_property": ["r²SCAN single point with independent-particle optics (6 atoms, 588 k-points, 147-point k-mesh for the optics, 107 bands, k·p interpolation between the k-points): 35 s on 4 vCPUs (Intel Xeon)."]}}